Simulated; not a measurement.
{"formula": "CaLa2GeN", "space_group": "P4/mmm", "property": "relaxed structure and formation energy", "method": {"name": "r²SCAN", "program": "dft", "known_error": "On compounds other than oxides and halides in our tests, it missed measured formation enthalpies by 0.06 eV per atom and volumes by 1.6% on average. Its competing phases and elements may have used any of our builds. Put on one zero, their energies agreed within 0.13 meV per atom in nine of ten, but about one magnetic run in fifty ended in another state."}, "notes": ["A learned potential took the relaxation's first steps, and DFT finished it. No distortion of lower symmetry was looked for, except any that an order of spins or orbitals brings, so the crystal may be unstable against one.", "The hull is built from a list of measured and predicted phases of these elements, in the same method. Most of those were relaxed by a learned potential and then loosely by DFT, which in a few left the potential's cell as it was.", "The states at the Fermi level are averaged over about 0.1 eV.", "Our list of phases has no other structure of this formula, so none was compared."], "values": {"formation_energy_eV_per_atom": -1.044, "energy_above_hull_meV_per_atom": 33, "cohesive_energy_eV_per_atom": 4.77, "band_gap_eV": 0.0, "states_at_fermi_level_per_eV_per_atom": 0.44, "unenhanced_sommerfeld_coefficient_mJ_per_K2_per_mol_of_atoms": 1.03, "density_g_per_cm3": 5.53, "volume_Å3_per_atom": 24.3, "magnetic_order": "none", "dimensions_of_bonding": 3, "is_polar": false, "nearest_neighbours_Å": {"Ca–N": 2.41, "La–N": 2.51, "La–Ge": 3.48}, "neighbours": {"Ca": "2 N at 2.41 Å (180° apart), 8 La at 3.48 Å and 4 Ge at 3.55 Å", "La": "2 N at 2.51 Å (180° apart), 4 Ca at 3.48 Å, 4 Ge at 3.48 Å and 4 La at 3.55 Å", "Ge": "8 La at 3.48 Å and 4 Ca at 3.55 Å [cuboctahedron]", "N": "2 Ca at 2.41 Å and 4 La at 2.51 Å [NCa₂La₄ octahedron]"}, "lowest_mixture_of_other_formulas": [{"formula": "Ca2LaGeN", "space_group": "P4/mmm", "share_of_atoms": 0.5, "formation_energy_eV_per_atom": -1.073, "structure_is_from": "Alexandria"}, {"formula": "La4N3", "space_group": "R-3m", "share_of_atoms": 0.233, "formation_energy_eV_per_atom": -1.336, "structure_is_from": "OQMD"}, {"formula": "La4Ge3", "space_group": "I-43d", "share_of_atoms": 0.156, "formation_energy_eV_per_atom": -0.974, "structure_is_by_analogy": true}, {"formula": "La7Ge3", "space_group": "P6_3mc", "share_of_atoms": 0.111, "formation_energy_eV_per_atom": -0.696, "structure_is_from": "Alexandria"}], "energy_above_that_mixture_meV_per_atom": 33}, "structure": {"cell": {"a": 5.026, "c": 4.811}, "sites": [["Ca", "1a", 0, 0, 0], ["La", "2e", 0, 0.5, 0.5], ["Ge", "1c", 0.5, 0.5, 0], ["N", "1b", 0, 0, 0.5]], "relaxed_in": "r²SCAN", "before_relaxation": {"source": "a calculated one from the Alexandria database", "space_group": "P4/mmm", "cell": {"a": 5.032, "c": 4.832}, "sites": [["Ca", "1a", 0, 0, 0], ["La", "2e", 0, 0.5, 0.5], ["Ge", "1c", 0.5, 0.5, 0], ["N", "1b", 0, 0, 0.5]]}}, "notes_on_the_results": {"notes": ["The formation energy is relative to fcc Ca, double hcp La, diamond Ge and N₂ molecules.", "No lower state came from starting with parallel spins."]}, "run_times": {"relaxation_and_ground_state": ["The learned potential PET-MAD, first guess at the structure, which DFT may not use (5 atoms): 20 s on 4 vCPUs (AMD EPYC).", "r²SCAN single point, 5 runs (5 atoms): from 7 s (250 k-points, light settings) to 11 s (686 k-points) on 4 vCPUs (AMD EPYC), summing to 43 s.", "r²SCAN relaxation (5 atoms, 320 k-points, 4 steps): 13 s on 4 vCPUs (AMD EPYC).", "r²SCAN single point with band energies (5 atoms, 360 k-points, bands at 186 k-points): 14 s on 4 vCPUs (AMD EPYC).", "Together these used 6.0 vCPU-minutes."]}}